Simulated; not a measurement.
{"formula": "Rb3Ho3HfS8", "space_group": "R-3m", "property": "relaxed structure and formation energy", "method": {"name": "r²SCAN+rVV10", "program": "our DFT code"}, "notes": ["A learned potential took the relaxation's first steps, and DFT finished it. No distortion of lower symmetry was looked for, except any that an order of spins or orbitals brings, so the crystal may be unstable against one.", "The values with spin–orbit coupling rest on a further run, with no atom moved. All the others leave it out.", "The hull is built from a list of measured and predicted phases of these elements, in the same method. Most of those were relaxed by a learned potential and then loosely by DFT, which in a few left the potential's cell as it was.", "A label such as S1 counts that element's sites, in the structure's order.", "The formation energy is relative to bcc Rb, hcp Ho (taken without spin, though weak 5d moments would lower that metal by about 20 meV per atom in r²SCAN with 4f frozen), hcp Hf and orthorhombic S₈.", "Our list of phases has no other structure of this formula, so none was compared.", "Ho is calculated as trivalent, with its 4f electrons held in the core, so their moment and levels are left out. Its PAW file is pslibrary's, regenerated with an added f projector that was set by agreement with VASP.", "Holding 4f in the core leaves false steps in formation energy from one lanthanide to the next. The energy above the hull mostly cancels these steps. A frozen 4f shell overstates the lanthanides' contraction. In our r²SCAN tests against measured cells, insulators' volumes were typically 2% too large with Pr or Nd and 1 to 2% too small with Dy to Tm, against 0.5% too large with Y, La or Lu.", "The gap in r²SCAN+rVV10 is usually too narrow, but the 4f levels that are left out, above all Pr's and Tb's, can really lie inside a wide gap, and make the real one narrower still.", "Its values with spin–orbit coupling are our DFT code's without it, plus the changes that VASP finds in r²SCAN, since our DFT code can't add it with our PAW files that hold 4f electrons in the core."], "values": {"formation_energy_eV_per_atom": -2.116, "energy_above_hull_meV_per_atom": 3, "band_gap_eV": 2.26, "gap_is_direct": true, "least_direct_gap_eV": 2.26, "density_g_per_cm3": 4.78, "volume_Å3_per_atom": 27.45, "magnetic_order_without_4f_moments": "none", "formation_energy_with_spin_orbit_eV_per_atom": -2.11, "band_gap_with_spin_orbit_eV": 2.19, "least_direct_gap_with_spin_orbit_eV": 2.19, "dimensions_of_bonding": 3, "is_polar": false, "nearest_neighbours_Å": {"Hf–S": 2.58, "Ho–S": 2.71, "Rb–S": 3.29}, "neighbours": {"Rb": "6 S at 3.29 Å", "Ho": "6 S (2 at 2.71 and 4 at 2.73 Å) [HoS₆ octahedron, angles 82 to 98°]", "Hf": "6 S at 2.58 Å [HfS₆ octahedron]", "S1": "3 Ho at 2.71 Å and 3 Rb at 3.29 Å", "S2": "1 Hf at 2.58 Å, 2 Ho at 2.73 Å and 2 Rb at 3.29 Å"}, "shortest_distances_of_other_pairs_Å": {"Rb–Rb": 3.92, "Ho–Ho": 3.92, "Ho–Hf": 3.92}, "lowest_mixture_of_other_formulas": [{"formula": "Rb2Ho2HfS6", "space_group": "C2/m", "share_of_atoms": 0.733, "formation_energy_eV_per_atom": -2.096, "structure_is_from": "Alexandria"}, {"formula": "RbHoS2", "space_group": "R-3m", "share_of_atoms": 0.267, "formation_energy_eV_per_atom": -2.183, "structure_is_from": "the Materials Project"}], "energy_above_that_mixture_meV_per_atom": 3}, "structure": {"cell": {"a": 7.839, "c": 23.21}, "sites": [["Rb", "9d", 0.5, 0, 0.5], ["Ho", "9e", 0.5, 0, 0], ["Hf", "3a", 0, 0, 0], ["S", "6c", 0, 0, 0.2693], ["S", "18h", 0.1582, 0.8418, 0.0617]], "relaxed_in": "r²SCAN+rVV10", "before_relaxation": {"source": "a calculated one from the Alexandria database", "space_group": "R-3m", "cell": {"a": 7.915, "c": 23.5}, "sites": [["Rb", "9d", 0.5, 0, 0.5], ["Ho", "9e", 0.5, 0, 0], ["Hf", "3a", 0, 0, 0], ["S", "6c", 0, 0, 0.2699], ["S", "18h", 0.1577, 0.8423, 0.061]]}}, "notes_on_the_results": {"notes": ["Through its 6 S, Ho shares edges with 4 Ho and 2 Hf. Through its 6 S, Hf shares edges with 6 Ho. That count leaves out Rb.", "The relaxed crystal is itself among the listed phases, one from Alexandria.", "No moments survive from a start with parallel spins.", "The band gap is direct, at Γ.", "In VASP's r²SCAN, the gap with spin–orbit coupling is 2.24 eV, against 2.31 eV without it."], "on_the_method": {"known_error": "On compounds with a large volume per atom in our tests, it missed measured formation enthalpies by 0.06 eV per atom and volumes by 1.7% on average. Its competing phases and elements may have used any of our builds. Put on one zero, their energies agreed within 0.13 meV per atom in nine of ten, but about one magnetic run in fifty ended in another state."}}, "run_times": {"relaxation_and_ground_state": ["The learned potential PET-OMat, first guess at the structure, which DFT may not use (15 atoms): 9 s on 4 vCPUs (AMD EPYC).", "Our DFT code, r²SCAN+rVV10 single point, 2 runs (15 atoms): 22 s (25 k-points, spin-polarised) and 24 s (100 k-points) on 4 vCPUs (Intel Xeon).", "Our DFT code, r²SCAN+rVV10 relaxation (15 atoms, 25 k-points, 4 steps): 19 s on 4 vCPUs (Intel Xeon).", "Our DFT code, r²SCAN+rVV10 single point with band energies (15 atoms, 25 k-points, bands at 38 k-points): 10 s on 16 vCPUs (Intel Xeon).", "Our DFT code, r²SCAN+rVV10 single point with band energies (15 atoms, 25 k-points, bands at 3 k-points): 10 s on 4 vCPUs (Intel Xeon)."]}}